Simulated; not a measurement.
{"formula": "YCu3Pt4O12", "space_group": "Im-3", "property": "electric field gradients and quadrupole couplings", "method": {"name": "r²SCAN+U (U = 3 eV on Cu)", "program": "dft", "known_error": "In our tests on 74 crystals, none a known magnet or with a U, 83 quadrupole couplings lay typically 10% from the measured ones, but small ones can be far off, and in four salts with nearly degenerate d orbitals Fe's Mössbauer splittings were mostly 1.6 to 3 times too large."}, "notes": ["The gradients are for atoms at rest. Vzz is the tensor's principal value of largest size. A coupling is the size of eQVzz/h, for the isotope's tabulated quadrupole moment Q (Stone, IAEA, INDC(NDS)-0833, 2021).", "Spin–orbit coupling is left out, which can move the gradients at and beside Pt. In our tests it moved some heavy elements' by next to nothing, and Bi's in Bi₂Se₃ by over half.", "The gradients are those of the magnetic state, whose order, uneven filling of the orbitals or slight distortion can give a site a gradient or an asymmetry that the structure's symmetry forbids. Where it makes a site's atoms differ, the largest is given. An NQR line leaves out the hyperfine field of that order, which would split it.", "The remaining notes are on the crystal's structure and ground state.", "r²SCAN+U can choose the wrong magnetic order, or give one to a crystal that really has none."], "caution": "Some of these results are doubtful; see the notes after them.", "structure": {"cell": {"a": 7.545}, "sites": [["Y", "2a", 0, 0, 0], ["Cu", "6b", 0, 0.5, 0.5], ["Pt", "8c", 0.25, 0.25, 0.25], ["O", "24g", 0, 0.1653, 0.2989]], "relaxed_in": "r²SCAN+U (U = 3 eV on Cu)", "starting_structure": "a calculated one from the Open Quantum Materials Database"}, "values": {"sites": {"Y": {"Vzz_1e21_V_per_m2": 0.0}, "Cu": {"Vzz_1e21_V_per_m2": -4.4, "asymmetry": 0.86, "Vzz_axis": "along ⟨100⟩", "isotope": "63Cu", "quadrupole_coupling_size_MHz": 23.4, "highest_NQR_line_MHz": 13.1}, "Pt": {"Vzz_1e21_V_per_m2": null}, "O": {"Vzz_1e21_V_per_m2": -12.9, "asymmetry": 0.97, "isotope": "17O", "quadrupole_coupling_size_MHz": 7.99, "highest_NQR_line_MHz": 2.12}}}, "ground_state": {"method": "r²SCAN+U", "program": "dft", "energy_above_hull_meV_per_atom": 101, "magnetic_order": "ferromagnetic", "kind_of_order_is_decided_in_this_method": false}, "notes_on_the_results": {"notes": ["In 10²¹ V/m², Vzz comes out as −9.7 (asymmetry 0.00) at Pt. That isn't given as a value, since it's what is left of large parts that cancel, on which our codes have disagreed.", "By Löwdin's projections, Cu's d orbitals hold 9.37 electrons, and dxy + dx²−y² − (dxz + dyz)/2 − dz² is −0.53, with z along the axis of Vzz. These counts move charge from anions to cations, so they compare only between sites with like neighbours, and to about 0.03 electron. A positive imbalance makes Vzz more positive, but uneven p orbitals, which aren't counted, often outweigh it.", "At O, a coarser mesh of k-points may change the gradient by up to a quarter, or by 0.04 × 10²¹ V/m² where it is small.", "Where the asymmetry is near 1, Vzz's sign and axis say little.", "The remaining notes are on the crystal's structure and ground state.", "The magnetic order is undecided, since the lowest states are too close to rank with confidence.", "The electrons with a U may settle in several states, and this is the lowest that a search found in this cell.", "The ground state's Fermi level lies about 0.2 eV above a gap of about 1.0 eV, with 1 electron between them for every 20 atoms.", "The crystal comes out as a metal with its U, which suits insulators: a U favours moments, and an order of charges or orbitals that would open a gap can be missed."]}, "run_times": {"this_property": ["r²SCAN+U single point with electric field gradients, 2 runs (20 atoms, spin-polarised): 29 s (8×8×8 k-mesh) and 36 s (864 k-points) on 16 vCPUs (Intel Xeon).", "r²SCAN+U single point (20 atoms, 8×8×8 k-mesh, spin-polarised): 29 s on 16 vCPUs (Intel Xeon).", "Together these used 25 vCPU-minutes."]}}